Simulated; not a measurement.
{"formula": "LiAgCo2F8", "space_group": "Cmmm", "property": "Bader charges", "method": {"name": "r²SCAN+U (U = 2.3 eV on Co), with Bader's analysis of the density", "program": "our DFT code", "known_error": "In our tests on over 100 crystals, our DFT code's and VASP's mean charges of an element differed by 0.01 e in the median, and by about 0.3 e at most, in perchlorates, where our DFT code's match a calculation with all the electrons."}, "notes": ["A Bader charge is not an oxidation state: in a salt it's usually smaller, and in an alloy it also counts how the atoms share the space.", "Our own script averages the atoms' charges, and gives any maximum of the density on a bond between two like atoms of a non-metal or metalloid to those atoms.", "The remaining notes are on the crystal's structure and ground state.", "In our tests on five chlorides and bromides, the gap in r²SCAN with a U was up to 1.5 eV too narrow. We have tested no fluoride, whose gap may be several eV too narrow.", "r²SCAN+U can choose the wrong magnetic order, or give one to a crystal that really has none."], "values": {"mean_charges_e": {"Li": 0.93, "Ag": 1.05, "Co": 1.9, "F": -0.72}, "mean_basin_volumes_Å3": {"Li": 3.2, "Ag": 16.3, "Co": 7.9, "F": 13.8}}, "structure": {"cell": {"a": 6.576, "b": 7.091, "c": 6.249}, "sites": [["Li", "2a", 0, 0, 0], ["Ag", "2d", 0, 0, 0.5], ["Co", "4l", 0, 0.5, 0.2422], ["F", "4i", 0, 0.3161, 0], ["F", "4j", 0, 0.3303, 0.5], ["F", "8o", 0.2184, 0, 0.225]], "relaxed_in": "r²SCAN+U (U = 2.3 eV on Co)", "starting_structure": "a calculated one from the Alexandria database"}, "ground_state": {"method": "r²SCAN+U", "program": "our DFT code", "energy_above_hull_meV_per_atom": 33, "magnetic_order": "antiferromagnetic"}, "run_times": {"this_property": ["Our DFT code, r²SCAN+U single point with Bader charges (24 atoms, 128 k-points, spin-polarised): 36 s on 16 vCPUs (Intel Xeon)."]}}